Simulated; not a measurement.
{"formula": "BiCuO(AsO4)", "space_group": "P-1", "property": "Bader charges", "method": {"name": "r²SCAN+U (U = 3 eV on Cu), with Bader's analysis of the density", "program": "our DFT code", "known_error": "In our tests on over 100 crystals, our DFT code's and VASP's mean charges of an element differed by 0.01 e in the median, and by about 0.3 e at most, in perchlorates, where our DFT code's match a calculation with all the electrons."}, "notes": ["Sites are numbered by element in the order of the structure's list, and are given only where an element's atoms differ by 0.05 e or more.", "A Bader charge is not an oxidation state: in a salt it's usually smaller, and in an alloy it also counts how the atoms share the space.", "Our own script averages the atoms' charges, and gives any maximum of the density on a bond between two like atoms of a non-metal or metalloid to those atoms.", "The values leave out spin–orbit coupling.", "The remaining notes are on the crystal's structure and ground state.", "In our tests on ten oxides and oxychlorides of divalent Cu, the gap in r²SCAN with a U missed measured ones by 0.4 eV on average, and was from 1.0 too narrow to 0.4 too wide.", "r²SCAN+U can choose the wrong magnetic order, or give one to a crystal that really has none.", "Where Cu is beyond divalent, the gap and the moments can be false: r²SCAN with a U gave both to LaCuO₃, whose films are paramagnetic metals (Wang et al., arXiv:2504.07369, 2025)."], "structure": {"cell": {"a": 5.152, "b": 6.83, "c": 7.315, "alpha": 112.89, "beta": 98.22, "gamma": 105.72}, "sites": [["Bi", "2i", 0.0992, 0.0312, 0.2614], ["Cu", "2i", 0.3337, 0.7443, 0.8789], ["As", "2i", 0.3447, 0.6072, 0.3072], ["O", "2i", 0.0782, 0.3722, 0.2694], ["O", "2i", 0.2286, 0.7216, 0.1599], ["O", "2i", 0.2744, 0.0419, 0.0171], ["O", "2i", 0.3697, 0.4479, 0.7483], ["O", "2i", 0.438, 0.7953, 0.5616]], "relaxed_in": "r²SCAN+U (U = 3 eV on Cu)", "starting_structure": "a calculated one from the Open Quantum Materials Database"}, "values": {"mean_charges_e": {"Bi": 1.98, "Cu": 1.29, "As": 2.82, "O": -1.22}, "charges_of_unlike_sites_e": {"O1": -1.23, "O2": -1.24, "O3": -1.17, "O4": -1.22, "O5": -1.24}, "mean_basin_volumes_Å3": {"Bi": 20.8, "Cu": 9.6, "As": 7.9, "O": 14.3}}, "ground_state": {"method": "r²SCAN+U", "program": "our DFT code", "energy_above_hull_meV_per_atom": 22, "magnetic_order": "antiferromagnetic"}, "run_times": {"this_property": ["Our DFT code, r²SCAN+U single point with Bader charges (16 atoms, 175 k-points, spin-polarised): 77 s on 16 vCPUs (AMD EPYC)."]}}